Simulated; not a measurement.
{"formula": "Ba5Pb3Cl", "space_group": "C2/m", "property": "relaxed structure and formation energy", "method": {"name": "r²SCAN", "program": "our DFT code", "known_error": "On alloys and other crystals with few anions or none in our tests, it missed measured formation enthalpies by 0.05 eV per atom and volumes by 1.5% on average. Its competing phases and elements may have used any of our builds. Put on one zero, their energies agreed within 0.13 meV per atom in nine of ten, but about one magnetic run in fifty ended in another state."}, "notes": ["A learned potential took the relaxation's first steps, and DFT finished it. No distortion of lower symmetry was looked for, except any that an order of spins or orbitals brings, so the crystal may be unstable against one.", "The hull is built from a list of measured and predicted phases of these elements, in the same method. Most of those were relaxed by a learned potential and then loosely by DFT, which in a few left the potential's cell as it was.", "Without spin–orbit coupling, which lowers free atoms of Tl, Pb, Bi and Po, the cohesive energy is too high.", "The states at the Fermi level are averaged over about 0.1 eV.", "A label such as Ba1 counts that element's sites, in the structure's order.", "The formation energy is relative to bcc Ba, fcc Pb and Cl₂ molecules.", "Our list of phases has no other structure of this formula, so none was compared."], "values": {"formation_energy_eV_per_atom": -1.121, "energy_above_hull_meV_per_atom": 8, "cohesive_energy_eV_per_atom": 3.34, "band_gap_eV": 0.0, "states_at_fermi_level_per_eV_per_atom": 0.11, "unenhanced_sommerfeld_coefficient_mJ_per_K2_per_mol_of_atoms": 0.27, "density_g_per_cm3": 6.1, "volume_Å3_per_atom": 40.66, "magnetic_order": "none", "formation_energy_with_spin_orbit_eV_per_atom": -1.146, "band_gap_with_spin_orbit_eV": 0.0, "states_at_fermi_level_with_spin_orbit_per_eV_per_atom": 0.15, "dimensions_of_bonding": 3, "is_polar": false, "nearest_neighbours_Å": {"Ba–Cl": 3.18, "Pb–Pb": 3.28, "Ba–Pb": 3.54}, "neighbours": {"Ba1": "6 Pb (2 at 3.65, 2 at 3.75 and 2 at 4.10 Å) and 6 Ba (2 at 3.86, 2 at 4.26 and 2 at 4.42 Å)", "Ba2": "6 Pb (2 at 3.54, 2 at 3.75 and 2 at 3.83 Å) and 4 Ba (2 at 3.86 and 2 at 4.18 Å)", "Ba3": "2 Cl at 3.18 and 3.42 Å, 4 Pb (2 at 3.69 and 2 at 3.76 Å) and 2 Ba at 4.18 Å", "Ba4": "2 Cl at 3.20 and 3.39 Å, 4 Pb at 3.57 to 3.77 Å and 4 Ba at 4.26 to 4.46 Å", "Pb1 and Pb2": "1 Pb at 3.28 to 3.44 Å and 8 Ba at 3.54 to 4.10 Å [more Ba from 4.61 Å]", "Cl1": "6 Ba (2 at 3.18 and 4 at 3.39 Å) [ClBa₆ octahedron, angles 86 to 94°]", "Cl2": "6 Ba (4 at 3.20 and 2 at 3.42 Å) [ClBa₆ octahedron]"}, "lowest_mixture_of_other_formulas": [{"formula": "Ba2Pb", "space_group": "Pnma", "share_of_atoms": 0.5, "formation_energy_eV_per_atom": -0.745, "structure_is_from": "the Materials Project"}, {"formula": "BaPb", "space_group": "Cmcm", "share_of_atoms": 0.333, "formation_energy_eV_per_atom": -0.792, "structure_is_from": "the Materials Project"}, {"formula": "BaCl2", "space_group": "Fm-3m", "share_of_atoms": 0.167, "formation_energy_eV_per_atom": -2.951, "structure_is_from": "the Materials Project"}], "energy_above_that_mixture_meV_per_atom": 8}, "structure": {"cell": {"a": 10.62, "b": 18.056, "c": 7.646, "beta": 93.33}, "sites": [["Ba", "4g", 0, 0.3191, 0], ["Ba", "4h", 0, 0.3503, 0.5], ["Ba", "4i", 0.2529, 0, 0.2436], ["Ba", "8j", 0.1292, 0.1276, 0.7391], ["Pb", "4i", 0.4059, 0, 0.8224], ["Pb", "8j", 0.2016, 0.2036, 0.3118], ["Cl", "2a", 0, 0, 0], ["Cl", "2c", 0, 0, 0.5]], "relaxed_in": "r²SCAN", "before_relaxation": {"source": "a guess, made by putting other elements into another crystal's structure, and relaxing or resizing it with learned potentials", "space_group": "C2/m", "cell": {"a": 10.597, "b": 18.118, "c": 7.63, "beta": 93.56}, "sites": [["Ba", "4g", 0, 0.3198, 0], ["Ba", "4h", 0, 0.3511, 0.5], ["Ba", "4i", 0.2499, 0, 0.254], ["Ba", "8j", 0.1275, 0.1265, 0.7462], ["Pb", "4i", 0.4054, 0, 0.8248], ["Pb", "8j", 0.2, 0.2049, 0.3161], ["Cl", "2a", 0, 0, 0], ["Cl", "2c", 0, 0, 0.5]]}}, "notes_on_the_results": {"notes": ["The values with spin–orbit coupling rest on a further run, with no atom moved. All the others leave it out. In our tests on six compounds, our DFT code and VASP differed by 0.01 eV per atom on average in the coupling's effect on the formation energy. The coupling's change in the states at the Fermi level is only rough, above all near a band's edge, since its tetrahedra aren't corrected for the bands' curvature.", "The BaCl₂ in the mixture lies 4 meV per atom below its usual form, which is in space group Pnma (COD 1528836).", "The relaxed crystal is itself among the listed phases, one built by analogy with a form of La₅Pb₃Cl.", "No moments survive from a start with parallel spins.", "It has no gap, as the valence and conduction bands overlap, by at least 0.31 eV.", "With spin–orbit coupling it has no gap, as the valence and conduction bands overlap by at least 0.27 eV. Without it there is none, as they overlap by at least 0.31 eV. The two overlaps come from different k-points, so a change in them needn't all be the coupling's."]}, "run_times": {"relaxation_and_ground_state": ["The learned potential PET-MAD, first guess at the structure, which DFT may not use (18 atoms): 9 s on 4 vCPUs (AMD EPYC).", "Our DFT code, r²SCAN single point (18 atoms, 12 k-points, spin-polarised): 80 s on 4 vCPUs (Intel Xeon).", "Our DFT code, r²SCAN single point, 2 runs (18 atoms, 48 k-points, light settings): 17 s (spin-polarised) and 18 s on 16 vCPUs (Intel Xeon).", "Our DFT code, r²SCAN relaxation, 2 runs (18 atoms): 45 s (120 k-points, 2 steps) and 74 s (48 k-points, 7 steps) on 16 vCPUs (Intel Xeon).", "Our DFT code, r²SCAN single point with band energies, 2 runs (18 atoms, 72 k-points): 23 s (bands at 15 k-points) and 57 s (bands at 118 k-points) on 16 vCPUs (Intel Xeon).", "Our DFT code, r²SCAN single point with density of states (18 atoms, 36 k-points, 288-point k-mesh for the density of states): 35 s on 16 vCPUs (Intel Xeon).", "Our DFT code, r²SCAN+SOC single point with density of states (18 atoms, 36 k-points, 288-point k-mesh for the density of states): 2.0 min on 16 vCPUs (Intel Xeon).", "Our DFT code, r²SCAN+SOC single point with band energies (18 atoms, 36 k-points, bands at 12 k-points): 32 s on 16 vCPUs (Intel Xeon).", "Together these used 2.0 vCPU-hours."]}}